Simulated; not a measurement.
{"formula": "CaYAgAl", "space_group": "F-43m", "property": "relaxed structure and formation energy", "method": {"name": "r²SCAN", "program": "dft", "known_error": "On alloys and other crystals with few anions or none in our tests, it missed measured formation enthalpies by 0.05 eV per atom and volumes by 1.5% on average. Its competing phases and elements may have used any of our builds. Put on one zero, their energies agreed within 0.13 meV per atom in nine of ten, but about one magnetic run in fifty ended in another state."}, "notes": ["A learned potential took the relaxation's first steps, and DFT finished it. No distortion of lower symmetry was looked for, except any that an order of spins or orbitals brings, so the crystal may be unstable against one.", "The hull is built from a list of measured and predicted phases of these elements, in the same method. Most of those were relaxed by a learned potential and then loosely by DFT, which in a few left the potential's cell as it was.", "In our tests the cohesive energies of 22 transition metals missed by 0.4 eV per atom on average, and a compound carries its elements' errors in proportion.", "The states at the Fermi level are averaged over about 0.1 eV.", "The formation energy is relative to fcc Ca, hcp Y (ferromagnetic in r²SCAN, unlike the real metal; the moments lower that metal by about 40 meV per Y atom), fcc Ag and fcc Al.", "Our list of phases has no other structure of this formula, so none was compared."], "values": {"formation_energy_eV_per_atom": -0.311, "energy_above_hull_meV_per_atom": 82, "cohesive_energy_eV_per_atom": 3.48, "band_gap_eV": 0.0, "states_at_fermi_level_per_eV_per_atom": 0.58, "unenhanced_sommerfeld_coefficient_mJ_per_K2_per_mol_of_atoms": 1.36, "density_g_per_cm3": 4.46, "volume_Å3_per_atom": 24.54, "magnetic_order": "none", "dimensions_of_bonding": 3, "is_polar": false, "nearest_neighbours_Å": {"Ca–Ag": 3.17, "Ca–Al": 3.17, "Y–Ag": 3.17}, "neighbours": {"Ca": "4 Ag at 3.17 Å, 4 Al at 3.17 Å and 6 Y at 3.66 Å", "Y": "4 Ag at 3.17 Å, 4 Al at 3.17 Å and 6 Ca at 3.66 Å", "Ag": "4 Ca at 3.17 Å and 4 Y at 3.17 Å", "Al": "4 Ca at 3.17 Å and 4 Y at 3.17 Å"}, "shortest_distances_of_other_pairs_Å": {"Ag–Al": 3.66}, "lowest_mixture_of_other_formulas": [{"formula": "CaAg", "space_group": "Pnma", "share_of_atoms": 0.5, "formation_energy_eV_per_atom": -0.308, "structure_is_by_analogy": true}, {"formula": "YAl", "space_group": "Pbcm", "share_of_atoms": 0.5, "formation_energy_eV_per_atom": -0.479, "structure_is_by_analogy": true}], "energy_above_that_mixture_meV_per_atom": 82}, "structure": {"cell": {"a": 7.323}, "sites": [["Ca", "4a", 0, 0, 0], ["Y", "4b", 0.5, 0.5, 0.5], ["Ag", "4c", 0.25, 0.25, 0.25], ["Al", "4d", 0.75, 0.75, 0.75]], "relaxed_in": "r²SCAN", "before_relaxation": {"source": "a calculated one from the Alexandria database", "space_group": "F-43m", "cell": {"a": 7.345}, "sites": [["Ca", "4a", 0, 0, 0], ["Y", "4b", 0.5, 0.5, 0.5], ["Ag", "4c", 0.25, 0.25, 0.25], ["Al", "4d", 0.75, 0.75, 0.75]]}}, "notes_on_the_results": {"notes": ["The CaAg in the mixture lies 2 meV per atom below a measured form, which is in space group Cmcm (COD 1509163).", "No lower state came from starting with parallel or opposed spins."]}, "run_times": {"relaxation_and_ground_state": ["The learned potential PET-MAD, first guess at the structure, which DFT may not use (4 atoms): 11 s on 4 vCPUs (Intel Xeon).", "r²SCAN single point, 9 runs: from 5 s (4 atoms, 7×7×7 k-mesh, light settings) to 28 s (8 atoms, 256 k-points, spin-polarised, light settings) on 4 vCPUs, summing to 98 s.", "r²SCAN relaxation, 2 runs (4 atoms): 9 s (7×7×7 k-mesh, 4 steps) and 19 s (13×13×13 k-mesh, 3 steps) on 4 vCPUs (Intel Xeon).", "r²SCAN single point with band energies (4 atoms, 432 k-points, bands at 96 k-points): 10 s on 4 vCPUs (AMD EPYC).", "Together these used 9.8 vCPU-minutes."]}}